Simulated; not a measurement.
{"formula": "TiFe6Sn6", "space_group": "P6/mmm", "property": "plasma frequency and Fermi velocity", "method": {"name": "r²SCAN", "program": "The DFT code and BoltzTraP2 26.3.1", "known_error": "In our tests on 28 metals, its plasma frequencies missed the measured ones by 13% in the median and were mostly too high, most of all in the magnets Fe and FeSn, at 1.7 and 2.6 times the measured."}, "notes": ["BoltzTraP2 interpolated the bands from 1254 irreducible k-points. The sums over the Fermi surface are at 300 K, without spin–orbit coupling. The plasma frequency is Drude's, unscreened. All electrons are taken to have one mean free path λ, which isn't calculated. Correlations that make electrons heavier are left out.", "These are the figures of the magnetic order that is given, and can change much with that order.", "The remaining notes are on the crystal's structure and ground state.", "r²SCAN puts the magnetic metals Cr, Fe and Co too low in energy beside many of their compounds, so one that has been made can seem unstable, most of all where that element is among its competing phases. r²SCAN puts grey tin, the reference for Sn, about 0.1 eV per atom too far below white tin, the metal (against the real difference in Mehl et al., arXiv:2010.07168). So a metal's formation energy can be about 0.1 eV too high for each Sn atom, as our fit to measured intermetallics also finds, with a wide scatter. That changes its energy above the hull only where elemental Sn is a competing phase.", "r²SCAN can give a metal moments that are too large, or that the real one lacks, and can choose the wrong order."], "caution": "Some of these results are doubtful; see the notes after them.", "structure": {"cell": {"a": 5.323, "c": 8.918}, "sites": [["Ti", "1a", 0, 0, 0], ["Fe", "6i", 0.5, 0, 0.2476], ["Sn", "2c", "1/3", "2/3", 0], ["Sn", "2d", "1/3", "2/3", 0.5], ["Sn", "2e", 0, 0, 0.3193]], "relaxed_in": "r²SCAN", "starting_structure": "a guess, made by putting other elements into a known structure and scaling its cell"}, "values": {"plasma_frequency_eV": 1.01, "rms_fermi_velocity_1e5_m_per_s": 2.01, "resistivity_times_mean_free_path_1e-16_ohm_m2": 124, "lowest_plasma_frequency_eV": 0.89, "highest_plasma_frequency_eV": 1.21, "resistivity_times_mean_free_path_along_best_axis_1e-16_ohm_m2": 102, "resistivity_times_mean_free_path_along_worst_axis_1e-16_ohm_m2": 138}, "ground_state": {"method": "r²SCAN", "program": "dft", "energy_above_hull_meV_per_atom": 76, "magnetic_order": "antiferromagnetic"}, "notes_on_the_results": {"notes": ["The plasma frequency is 0.89 eV in the ab plane and 1.21 along c, with a root mean square of 1.01. On their own k-mesh, these sums have 0.16 states per eV and atom at the Fermi level.", "The resistivity times λ is 138 × 10⁻¹⁶ Ω m² in the ab plane and 102 along c, with a harmonic mean of 124.", "In this method it has few carriers, whose number rests on a slight overlap of the bands, so these figures are only rough."]}, "run_times": {"this_property": ["r²SCAN single point with band energies, 11 runs (13 atoms, 600 k-points, spin-polarised): from 27 s (bands at 48 k-points) to 84 s (bands at 320 k-points) on 16 vCPUs (AMD EPYC), summing to 11 min.", "BoltzTraP2, band interpolation and Boltzmann transport, 5 runs (13 atoms, 10 bands): from 3 s (48 irreducible k-points) to 16 s (1,254 irreducible k-points) on 4 vCPUs (Intel Xeon), summing to 33 s.", "Together these used 3.0 vCPU-hours."]}}